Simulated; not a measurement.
{"formula": "ZrNi4Rh", "space_group": "F-43m", "property": "relaxed structure and formation energy", "method": {"name": "r²SCAN", "program": "dft", "known_error": "On magnetic metals in our tests, it missed measured formation enthalpies by 0.08 eV per atom and volumes by 2% on average. Its competing phases and elements may have used any of our builds. Put on one zero, their energies agreed within 0.13 meV per atom in nine of ten, but about one magnetic run in fifty ended in another state."}, "notes": ["A learned potential took the relaxation's first steps, and DFT finished it. No distortion of lower symmetry was looked for, except any that an order of spins or orbitals brings, so the crystal may be unstable against one.", "The hull is built from a list of measured and predicted phases of these elements, in the same method. Most of those were relaxed by a learned potential and then loosely by DFT, which in a few left the potential's cell as it was.", "In our tests the cohesive energies of 22 transition metals missed by 0.4 eV per atom on average, and a compound carries its elements' errors in proportion.", "The states at the Fermi level are averaged over about 0.1 eV.", "The formation energy is relative to ω-Zr (lower in r²SCAN than its usual form), ferromagnetic fcc Ni and fcc Rh.", "Our list of phases has no other structure of this formula, so none was compared.", "The calculation leaves out spin–orbit coupling, which is strong on Rh, and can change or remove the moments, and with them the order and any gap."], "caution": "Some of these results are doubtful; see the notes after them.", "structure": {"cell": {"a": 6.712}, "sites": [["Zr", "4a", 0, 0, 0], ["Ni", "16e", 0.6235, 0.6235, 0.6235], ["Rh", "4c", 0.25, 0.25, 0.25]], "relaxed_in": "r²SCAN", "before_relaxation": {"source": "a calculated one from the Alexandria database", "space_group": "F-43m", "cell": {"a": 6.774}, "sites": [["Zr", "4a", 0, 0, 0], ["Ni", "16e", 0.624, 0.624, 0.624], ["Rh", "4c", 0.25, 0.25, 0.25]]}}, "values": {"formation_energy_eV_per_atom": -0.376, "energy_above_hull_meV_per_atom": 0, "cohesive_energy_eV_per_atom": 5.33, "band_gap_eV": 0.0, "states_at_fermi_level_per_eV_per_atom": 0.89, "unenhanced_sommerfeld_coefficient_mJ_per_K2_per_mol_of_atoms": 2.1, "density_g_per_cm3": 9.42, "volume_Å3_per_atom": 12.6, "magnetic_order": "ferromagnetic", "kind_of_order_is_decided_in_this_method": true, "net_moment_μB_per_formula_unit": 1.95, "dimensions_of_bonding": 3, "is_polar": false, "nearest_neighbours_Å": {"Ni–Ni": 2.34, "Ni–Rh": 2.78, "Zr–Ni": 2.79}, "neighbours": {"Zr": "12 Ni at 2.79 Å and 4 Rh at 2.91 Å", "Ni": "6 Ni (3 at 2.34 and 3 at 2.40 Å), 3 Rh at 2.78 Å and 3 Zr at 2.79 Å [icosahedron]", "Rh": "12 Ni at 2.78 Å and 4 Zr at 2.91 Å"}, "lowest_mixture_of_other_formulas": [{"formula": "ZrNi2Rh", "space_group": "P4/mmm", "share_of_atoms": 0.667, "formation_energy_eV_per_atom": -0.551, "structure_is_from": "Alexandria"}, {"formula": "Ni", "share_of_atoms": 0.333}], "energy_above_that_mixture_meV_per_atom": -9}, "notes_on_the_results": {"notes": ["The relaxed crystal is itself among the listed phases, one from Alexandria.", "DFT often gives a metal weak moments that the real one lacks, so this one's may not be real."]}, "run_times": {"relaxation_and_ground_state": ["The learned potential PET-OMat, first guess at the structure, which DFT may not use (6 atoms): 13 s on 4 vCPUs (AMD EPYC).", "r²SCAN single point, 11 runs: from 5 s (6 atoms, 9×9×9 k-mesh, light settings) to 93 s (12 atoms, 432 k-points, spin-polarised, light settings) on 4 vCPUs (AMD EPYC), summing to 4.6 min.", "r²SCAN single point, 5 runs (12 atoms, spin-polarised): from 12 s to 58 s (both of those: 432 k-points, light settings) on 16 vCPUs (AMD EPYC), summing to 2.2 min.", "r²SCAN relaxation (6 atoms, 8×8×8 k-mesh, spin-polarised, 4 steps): 18 s on 4 vCPUs (AMD EPYC).", "r²SCAN relaxation (12 atoms, 256 k-points, spin-polarised, 5 steps): 17 s on 16 vCPUs (AMD EPYC).", "r²SCAN single point with band energies (6 atoms, 12×12×12 k-mesh, bands at 108 k-points, spin-polarised): 36 s on 4 vCPUs (AMD EPYC).", "Together these used 62 vCPU-minutes."]}}